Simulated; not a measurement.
{"formula": "Fe6O7F5", "space_group": "Pm", "property": "effective masses", "method": {"name": "r²SCAN+U without spin–orbit coupling or phonons, as the bare bands' conductivity masses, averaged over each edge's carriers at 300 K", "program": "The DFT code and BoltzTraP2 26.3.1", "known_error": "We have no test on magnets, whose masses depend strongly on the functional and the U."}, "notes": ["A carrier's mass is the harmonic mean over directions.", "The distance to the next band is the least at one k-point, among the states within 0.1 eV of the edge.", "A density-of-states mass is that of one band with both spins which would hold as many carriers.", "The moments are held in their order, which a real crystal may have lost at 300 K. Another order, even of nearly the same energy, can halve or double a heavy mass.", "These masses can depend strongly on the U, and with the same U two codes differed by a quarter in one of our tests. Real carriers in such a crystal may hop as small polarons, which are left out.", "Coordinates of k are in the reciprocal axes of the conventional cell.", "The remaining notes are on the crystal's structure and ground state.", "In our tests on oxides, the gap in r²SCAN with a U missed measured ones by 0.5 eV on average, and was about as often too wide as too narrow.", "r²SCAN+U can choose the wrong magnetic order, or give one to a crystal that really has none."], "caution": "Some of these results are doubtful; see the notes after them.", "values": {"electron_mass_mₑ": 1.3, "electron_masses_by_direction_mₑ": {"along b": 0.76, "along [101]": 1.1, "along [10−1]": 12}, "electron_density_of_states_mass_mₑ": 1.8, "effective_density_of_conduction_states_at_300_K_per_cm3": 6.1e+19, "conduction_bottom_at": "near k = (0.19, 0.5, 0.19)", "distance_to_the_next_conduction_band_of_its_spin_eV": 1.57, "distance_to_the_conduction_bottom_of_the_other_spin_eV": 1.38, "hole_mass_mₑ": 1.7, "hole_masses_by_direction_mₑ": {"along [101]": 0.78, "along b": 2.3, "along [10−1]": 13}, "hole_density_of_states_mass_mₑ": 2.4, "effective_density_of_valence_states_at_300_K_per_cm3": 9.5e+19, "valence_top_at": "near k = (0.26, 0.5, 0.27)", "distance_to_the_next_valence_band_of_its_spin_eV": 0.16, "distance_to_the_valence_top_of_the_other_spin_eV": 0.09}, "structure": {"cell": {"a": 4.672, "b": 8.958, "c": 4.697, "beta": 93.95}, "sites": [["Fe", "1a", 0, 0, 0], ["Fe", "1b", 0.4524, 0.5, 0.4863], ["Fe", "2c", 0.4066, 0.1756, 0.5153], ["Fe", "2c", 0.9506, 0.3274, 0.9815], ["O", "1a", 0.264, 0, 0.3142], ["O", "2c", 0.1433, 0.1693, 0.8032], ["O", "2c", 0.2484, 0.3457, 0.2975], ["O", "2c", 0.6404, 0.344, 0.6819], ["F", "1a", 0.6493, 0, 0.711], ["F", "1b", 0.1421, 0.5, 0.7965], ["F", "1b", 0.7514, 0.5, 0.1777], ["F", "2c", 0.7545, 0.1663, 0.1916]], "relaxed_in": "r²SCAN+U (U = 2.5 eV on Fe)", "starting_structure": "a calculated one from the Materials Project"}, "ground_state": {"method": "r²SCAN+U", "program": "dft", "energy_above_hull_meV_per_atom": 47, "magnetic_order": "ferrimagnetic", "kind_of_order_is_decided_in_this_method": false}, "notes_on_the_results": {"notes": ["The gap of these bands, 0.75 eV, is well under HSE06's, 1.78, but HSE06 can overstate the gaps of such compounds, so either may be the nearer.", "The remaining notes are on the crystal's structure and ground state.", "The magnetic order is undecided, since the lowest states are too close to rank with confidence.", "The gap depends on the order: in r²SCAN+U and on the same k-points, another state, with opposed spins and no net moment, has a gap that is 0.31 eV wider."]}, "run_times": {"this_property": ["r²SCAN+U single point with band energies, 5 runs (18 atoms, 224 k-points, spin-polarised): from 41 s (bands at 92 k-points) to 90 s (bands at 320 k-points) on 16 vCPUs, summing to 5.2 min.", "BoltzTraP2, band interpolation and Boltzmann transport (18 atoms, 6 bands, 600 irreducible k-points): 9 s on 4 vCPUs (AMD EPYC).", "Together these used 84 vCPU-minutes."]}}